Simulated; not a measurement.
{"formula": "Mg2SnVO6", "space_group": "P1", "property": "magnetic ground state among collinear orders", "method": {"name": "r²SCAN+U (U = 1 eV on V)", "program": "dft", "known_error": "On oxides and halides with a U in our tests, it told rightly whether a magnet has a net moment or is an antiferromagnet in 158 of 184, missed measured ordered moments by 0.3 μB on average, and gave an order to 10 of 11 that really have none. Its competing phases and elements may have used one too. Put on one zero, their energies agreed within 0.13 meV per atom in nine of ten, but about one magnetic run in fifty ended in another state."}, "notes": ["The moments are spins alone, and a site's is that within a sphere whose radius is about 0.4 of its atom's shortest bond.", "A label such as O4 counts that element's sites, in the structure's order.", "The values with spin–orbit coupling rest on a further run, with no atom moved and the spins started along c. All the others leave it out.", "A U can give moments to a compound with one d electron that really has none, as it does the metal SrVO₃, and VO₂, whose ions really pair."], "caution": "Some of these results are doubtful; see the notes after them.", "structure": {"cell": {"a": 5.107, "b": 5.133, "c": 5.451, "alpha": 62.19, "beta": 62.4, "gamma": 60.71}, "sites": [["Mg", "1a", 0, 0, 0], ["Mg", "1a", 0.4945, 0.5075, 0.5037], ["Sn", "1a", 0.791, 0.7901, 0.6346], ["V", "1a", 0.2914, 0.2998, 0.1275], ["O", "1a", 0.088, 0.4002, 0.8375], ["O", "1a", 0.1776, 0.9257, 0.3249], ["O", "1a", 0.3938, 0.6885, 0.8293], ["O", "1a", 0.5479, 0.2015, 0.32], ["O", "1a", 0.6745, 0.0974, 0.8292], ["O", "1a", 0.9088, 0.5825, 0.3209]], "relaxed_in": "r²SCAN+U (U = 1 eV on V)", "starting_structure": "a calculated one from the Alexandria database"}, "values": {"magnetic_order": "ferromagnetic", "kind_of_order_is_decided_in_this_method": true, "net_moment_μB_per_formula_unit": 1.0, "magnetisation_T": 0.11, "site_moments_μB": {"V": 0.77, "O4": -0.05}, "with_spin_orbit": {"sizes_of_spin_moments_μB": {"V": 0.77}, "net_spin_moment_μB_per_formula_unit": 1.0}, "without_it_on_the_same_k_points": {"sizes_of_spin_moments_μB": {"V": 0.77}, "net_spin_moment_μB_per_formula_unit": 1.0}, "list_of_orders": [{"order": "parallel spins", "energy_meV_per_magnetic_atom": 0}, {"order": "spins opposed in half of the V–V pairs at 5.11 Å, half at 5.13 Å and half at 5.45 Å", "energy_meV_per_magnetic_atom": 1.0}, {"order": "spins opposed in none of the V–V pairs at 5.11 Å, none at 5.13 Å and all at 5.45 Å", "energy_meV_per_magnetic_atom": 1.8}, {"order": "spins opposed in all of the V–V pairs at 5.11 Å, all at 5.13 Å and all at 5.45 Å", "energy_meV_per_magnetic_atom": 1.9}]}, "ground_state": {"method": "r²SCAN+U", "program": "dft", "energy_above_hull_meV_per_atom": 52}, "notes_on_the_results": {"notes": ["By their coarse meshes of k-points, the list's energies can be several meV off.", "This is the lowest state found from ten collinear starts. The list's distances and energies, per V, are from rougher runs with fewer k-points, on the structure relaxed from parallel spins. With the full k-points, and relaxed only where that promised a gain, the best other state of short period lies 1.8 meV per V higher. An order that turns over less often, as with two layers up and two down, lies closer to parallel spins, at +1.0 meV per V with the full k-points, but isn't counted as the best other state. The list leaves out further states, from +2.1 up.", "The electrons with a U may settle in several states, and this is the lowest that a search found in this cell."]}}